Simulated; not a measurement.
{"material": "amorphous Ge₃₇In₂₀Se₄₃", "nominal_atomic_percent": {"Ge": 37.0, "In": 20.0, "Se": 43.0}, "how_its_cells_were_made": "A learned potential (a NEP) cooled 6 melts of about 100 atoms (starting temperature 1200 K) at 0.7 K/ps, under 0.3 GPa, and another, PET-MAD, annealed them. VASP, in r²SCAN+rVV10 without spin, then relaxed each glass's atoms and volume at 0 K. The melts were cooled under a load, which was chosen to bring six trial glasses near their measured densities. So fast a quench leaves more disorder than a real glass has, and the composition may really crystallise or unmix.", "cell": "Number 5 of 6. One cell's values scatter about the glass's.", "atoms_in_the_cell": {"Ge": 37, "In": 20, "Se": 43}, "structure": {"method": "A learned potential's quench, last relaxed in r²SCAN+rVV10 by our DFT code.", "cubic_cell_side_angstrom": 13.843, "positions_angstrom": {"Ge": [[1.32, 9.47, 0.58], [3.25, 4.89, 6.12], [7.45, 8.99, 1.06], [0.19, 6.18, 2.33], [1.5, 11.5, 13.03], [12.13, 3.93, 7.68], [11.63, 11.38, 4.35], [5.1, 10.61, 12.02], [13.25, 6.15, 7.7], [9.66, 6.9, 9.51], [12.12, 7.11, 9.8], [6.76, 1.03, 11.44], [13.59, 1.91, 7.46], [5.21, 9.02, 0.04], [8.7, 10.4, 7.03], [8.95, 9.67, 13.07], [3.81, 8.95, 5.25], [8.16, 6.61, 1.16], [6.46, 5.06, 2.19], [8.57, 12.09, 13.0], [2.79, 6.39, 2.25], [3.86, 12.93, 5.57], [9.31, 1.54, 11.15], [2.61, 2.42, 5.63], [3.04, 11.53, 11.11], [1.34, 12.18, 5.01], [6.25, 12.71, 12.57], [3.38, 8.67, 1.57], [5.98, 11.78, 4.63], [3.86, 6.6, 4.43], [8.36, 8.09, 11.29], [11.03, 3.38, 9.92], [13.69, 0.38, 5.48], [4.19, 4.8, 0.91], [6.37, 9.29, 10.37], [13.53, 11.89, 2.72], [1.88, 6.35, 7.73]], "In": [[11.16, 3.36, 2.97], [2.96, 0.08, 9.59], [7.69, 11.04, 2.73], [5.35, 4.86, 10.15], [1.1, 2.99, 2.86], [13.44, 1.2, 12.98], [7.64, 1.63, 0.98], [11.9, 12.15, 0.33], [10.57, 4.86, 13.31], [12.67, 9.12, 11.55], [6.56, 13.13, 8.22], [3.65, 1.07, 0.12], [2.65, 7.41, 11.44], [12.51, 9.97, 6.37], [6.54, 6.88, 6.85], [2.07, 4.35, 12.84], [9.92, 6.55, 4.75], [11.09, 13.09, 8.24], [7.95, 2.49, 6.36], [2.5, 9.01, 7.55]], "Se": [[0.85, 11.14, 7.25], [6.06, 9.68, 5.94], [4.78, 1.29, 5.61], [13.25, 1.11, 3.22], [9.07, 12.99, 1.4], [7.72, 11.1, 9.53], [8.92, 4.66, 9.48], [2.26, 5.34, 9.94], [8.99, 7.68, 7.33], [13.15, 0.4, 9.27], [13.7, 3.93, 0.67], [7.49, 3.1, 3.13], [1.93, 9.56, 10.15], [3.45, 10.31, 3.31], [5.48, 4.54, 7.2], [6.25, 6.71, 4.03], [12.32, 5.14, 11.26], [11.27, 13.52, 5.6], [5.42, 1.36, 9.46], [9.64, 10.03, 4.26], [0.53, 7.61, 13.07], [5.92, 2.66, 13.01], [0.45, 4.88, 4.47], [10.96, 10.48, 8.46], [1.57, 13.24, 0.81], [4.9, 6.97, 12.65], [10.09, 2.35, 13.83], [7.71, 12.95, 5.89], [12.55, 7.43, 5.8], [10.58, 3.93, 5.89], [2.04, 2.26, 8.11], [13.34, 11.69, 11.7], [2.35, 1.76, 11.78], [11.17, 9.33, 13.77], [10.5, 6.24, 1.69], [13.64, 9.4, 2.4], [8.99, 0.73, 8.65], [5.57, 13.29, 0.97], [10.27, 13.13, 11.73], [4.12, 12.07, 7.85], [8.14, 5.99, 12.6], [3.59, 2.64, 2.28], [5.09, 7.92, 8.87]]}}, "density": {"method": "The volume that VASP's r²SCAN+rVV10 gave after the learned potential's quench.", "known_error": "It was about 4% under the measured density in 32 chalcogenide glasses and films.", "g_per_cm3": 5.25}, "thermal_conductivity": {"method": "Calculated by the harmonic theory of Allen and Feldman, in r²SCAN+rVV10 without spin, by our plane-wave PAW DFT code. That relaxed the cell's atoms again at its volume, to 0.003 eV/Å, and found its force constants by perturbation theory, at 300 eV and Γ. They were interpolated to 4×4×4 wavevectors. The long-ranged forces of the Born charges are left out in this cell, where the filled and empty levels at that k-point, which may be a defect's, lie within 0.5 eV, and the levels there are smeared by 0.05 eV. A mode's diffusivity sums its couplings to the others by the heat flux, and we gave that sum's delta function a Gaussian's standard deviation of 0.38 meV, which is four spacings of the lower half of the modes. The modes have Bose–Einstein statistics, and the structure is frozen at every temperature. Anharmonicity, the long free paths of sound waves, any electrons' heat and a film's interfaces are left out.", "known_error": "It usually reads low, and it failed its check on changes. For about 35 chalcogenide glasses and films at room temperature, it gave a median of about 0.75 of the measured value, and 0.6 to 1.15 for eight in ten. Most bulk selenides read about 0.7, as did Ge₂Sb₂Te₅, the best-measured film, while one laboratory's films and two Te-rich glasses mostly read high. It followed the changes among bulk Ge–Ga–Se glasses, but among like tellurides it did worse than assuming none. Other temperatures are unchecked, and many such glasses soften or crystallise below 600 K.", "at_300_k_w_per_m_k": 0.223, "along_x_y_and_z_at_300_k_w_per_m_k": [0.222, 0.229, 0.217], "by_temperature_w_per_m_k": {"100 K": 0.198, "150 K": 0.212, "200 K": 0.218, "250 K": 0.221, "300 K": 0.223, "400 K": 0.225, "500 K": 0.226, "600 K": 0.226}}, "run_times": ["r²SCAN+rVV10 relaxation, perturbation theory and Allen–Feldman sums in our DFT code (100 atoms): 897 s on 16 vCPUs (AMD EPYC)."]}